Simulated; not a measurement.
{"formula": "AgInS2", "space_group": "Pmn2_1", "property": "relaxed structure and formation energy", "method": {"name": "r²SCAN+rVV10", "program": "dft"}, "notes": ["The hull is built from a list of measured and predicted phases of these elements, in the same method. Most of those were relaxed by a learned potential and then loosely by DFT, which in a few left the potential's cell as it was.", "In our tests the cohesive energies of 22 transition metals missed by 0.4 eV per atom on average, and a compound carries its elements' errors in proportion.", "A label such as S1 counts that element's sites, in the structure's order.", "The formation energy is relative to fcc Ag, fcc In and orthorhombic S₈.", "r²SCAN+rVV10 puts Cu's and Ag's filled d levels too high, so such a compound's gap is typically 0.6 to 1.1 eV too narrow, and can close."], "caution": "Some of these results are doubtful; see the notes after them.", "structure": {"cell": {"a": 4.116, "b": 8.256, "c": 5.773}, "sites": [["Ag", "2a", 0, 0.1149, 0], ["In", "2a", 0, 0.637, 0.0241], ["S", "2a", 0, 0.3791, 0.2643], ["S", "2a", 0, 0.8731, 0.2579]], "relaxed_in": "r²SCAN+rVV10", "before_relaxation": {"source": "a calculated one from the Alexandria database", "space_group": "Pmn2_1", "cell": {"a": 4.183, "b": 8.353, "c": 5.86}, "sites": [["Ag", "2a", 0, 0.1117, 0], ["In", "2a", 0, 0.6344, 0.0354], ["S", "2a", 0, 0.3771, 0.275], ["S", "2a", 0, 0.8732, 0.2642]]}}, "values": {"formation_energy_eV_per_atom": -0.469, "energy_above_hull_meV_per_atom": 84, "cohesive_energy_eV_per_atom": 3.46, "band_gap_eV": 0.0, "states_at_fermi_level_per_eV_per_atom": 0.03, "unenhanced_sommerfeld_coefficient_mJ_per_K2_per_mol_of_atoms": 0.08, "density_g_per_cm3": 4.86, "volume_Å3_per_atom": 24.52, "magnetic_order": "none", "dimensions_of_bonding": 3, "is_polar": true, "nearest_neighbours_Å": {"In–S": 2.37, "Ag–S": 2.49}, "neighbours": {"Ag": "4 S (3 at 2.49 and 1 at 2.66 Å) [AgS₄ tetrahedron]", "In": "4 S (1 at 2.37, 1 at 2.54 and 2 at 2.55 Å) [InS₄ tetrahedron, angles 106 to 112°]", "S1": "3 In (1 at 2.54 and 2 at 2.55 Å) and 1 Ag at 2.66 Å", "S2": "1 In at 2.37 Å and 3 Ag at 2.49 Å"}, "shortest_distances_of_other_pairs_Å": {"Ag–In": 3.95}, "lowest_mixture_of_other_formulas": [{"formula": "AgIn5S8", "space_group": "F-43m", "share_of_atoms": 0.7, "formation_energy_eV_per_atom": -0.731, "structure_is_from": "the Materials Project"}, {"formula": "Ag2S", "space_group": "P2_1/c", "share_of_atoms": 0.3, "formation_energy_eV_per_atom": -0.107, "structure_is_from": "the Materials Project"}], "energy_above_that_mixture_meV_per_atom": 74}, "measured": ["Measured on AgInS2 (phase not stated): band gap 1.95 eV.", "Measured on AgInS2 (chalcopyrite, I-42d): band gap 1.91 eV (300 K, direct, unpolarised light, photoconductivity).", "Measured on AgInS2 (chalcopyrite, I-42d): band gap 1.91 eV (300 K, direct, photoconductivity).", "Measured on AgInS2 (chalcopyrite, I-42d): density 5 g/cm³ (X-ray).", "Measured on AgInS2 (chalcopyrite, I-42d): density 4.97 g/cm³.", "Measured on InAgS2 (R-3m): volume 19.76 Å³/atom (diffraction)."], "notes_on_the_results": {"notes": ["DFT reaches this structure both by itself and after a learned potential has taken the relaxation's first steps. No distortion of lower symmetry was looked for, except any that an order of spins or orbitals brings, so the crystal may be unstable against one.", "The states at the Fermi level are averaged over about 0.1 eV. Its bands overlap so little that this average may be what gives it most of them, so they and the Sommerfeld coefficient are only rough.", "Through its 4 S, Ag shares corners with 6 Ag (Ag–S–Ag 108 to 112°) and 6 In. Through its 4 S, In shares corners with 6 Ag and 6 In (In–S–In 108 to 111°).", "The crystal lies 84 meV per atom above another structure of this formula, a measured one (COD 1509402) in space group I-42d. That structure has a formation energy of −0.554 eV per atom and 24.2 Å³ per atom, and is listed with 8 atoms in its primitive cell. On its own mesh of k-points, that structure's gap is 0.8 eV in r²SCAN+rVV10 (a full calculation, which looks between those k-points, may find it up to 1 eV narrower, or closed).", "No lower state came from starting with parallel spins.", "It has no gap, as the valence and conduction bands overlap, by at least 0.09 eV."], "on_the_method": {"known_error": "On compounds with a large volume per atom in our tests, it missed measured formation enthalpies by 0.06 eV per atom and volumes by 1.7% on average. Its competing phases and elements may have used any of our builds. Put on one zero, their energies agreed within 0.13 meV per atom in nine of ten, but about one magnetic run in fifty ended in another state."}}, "run_times": {"relaxation_and_ground_state": ["The learned potential PET-MAD, first guess at the structure, which DFT may not use (8 atoms): 16 s on 4 vCPUs (AMD EPYC).", "r²SCAN+rVV10 single point, 5 runs (8 atoms): from 11 s to 21 s (both of those: 180 k-points, spin-polarised, light settings) on 4 vCPUs (AMD EPYC), summing to 71 s.", "r²SCAN+rVV10 single point (8 atoms, 480 k-points): 12 s on 16 vCPUs (AMD EPYC).", "r²SCAN+rVV10 relaxation, 2 runs (8 atoms): 9 s (210 k-points, 2 steps) and 16 s (180 k-points, 11 steps) on 16 vCPUs (AMD EPYC).", "r²SCAN+rVV10 relaxation (8 atoms, 80 k-points, 5 steps): 19 s on 4 vCPUs (AMD EPYC).", "r²SCAN+rVV10 single point with band energies, 2 runs (8 atoms, 240 k-points): 12 s (bands at 212 k-points) and 20 s (bands at 641 k-points) on 16 vCPUs (AMD EPYC).", "r²SCAN+rVV10 single point with band energies, 2 runs (8 atoms, 240 k-points): 19 s (bands at 18 k-points) and 21 s (bands at 7 k-points) on 4 vCPUs (AMD EPYC).", "Together these used 28 vCPU-minutes."]}}